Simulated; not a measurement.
{"material": "amorphous Si₆₂Ba₃₃Sr₅ oxynitride with 35% N", "family": "silicate glasses and oxynitrides", "design": {"base": "Si", "second": "Ba", "second_percent": 33, "third": "Sr", "third_percent": 5, "fourth": null, "fourth_percent": 0, "nitrogen": 35}, "nominal_atomic_percent": {"Ba": 13.87, "N": 20.29, "O": 37.67, "Si": 26.06, "Sr": 2.1}, "method": "One cell of this glass, which learned potentials quenched from the melt and DFT then relaxed. One cell's values scatter about the glass's. Springs kept the hot anions from pairing. So fast a quench leaves more disorder than a real glass has, and the composition may really crystallise or unmix. VASP then calculated the cells in r²SCAN+rVV10 at one k-point, without spin. A cell counts as relaxed if no force is over 0.15 eV/Å. A learned potential proposes how the ions follow a strain or a field, and directions in which it slides are pinned. That can leave one cell's modulus a fifth too high. The moduli are Voigt's averages, an upper bound. Neighbours are counted within 1.32 times the cation's usual distance to its three nearest anions, and their means are over the cations. The mean bond length averages each kind of bond's median. The formation energy is from the elements' crystals and molecules, whose runs had their own cutoff and k-meshes, with no correction. The electrons' responses are plain r²SCAN's. The spectrum is of independent electrons on a finer mesh, with the empty bands raised by HSE06's shift. Tauc's line is fitted where α is 30,000 to 200,000 per cm, and no gap is given where it ends well below the cells' lowest transitions. The index is at 633 nm, from ε∞ in a finite field, with that spectrum's dispersion.", "check_against_measurements": {"summary": "Against measurements on dense films and bulk glasses of oxides and oxynitrides, this method's mean error, and its root-mean-square error in a change, were: density 1% low and 5% (45 cases); Young's modulus 18% low and 21% (29 cases); index 1% high and 3% (34 cases); dielectric constant κ 3% low and 37% (76 cases); Tauc gap 13% low and 23% (31 cases, and 1 with no value). Over amorphous materials of all sorts, they were 1% high and 2% for 50 bond lengths, and 1% high and 13% for 53 coordination numbers. No formation energy or thermal conductivity was compared.", "properties": {"density": {"bar": "met", "least_change_taken_as_resolved": "12%"}, "Young's modulus": {"bar": "missed, with an error in a change of 21% (23% among films), against a bar of 11% and 64% for predicting no change", "least_change_taken_as_resolved": "26%"}, "refractive index": {"bar": "missed, with an error in a change of 4.1% among films, against a bar of 3.5% and 19% for predicting no change", "least_change_taken_as_resolved": "7%"}, "dielectric constant κ": {"bar": "missed, with an error in a change of 37% (45% among films), against a bar of 15% and 90% for predicting no change", "least_change_taken_as_resolved": "57%"}, "Tauc gap": {"bar": "missed, with an error in a change of 23%, against a bar of 9% and 39% for predicting no change", "least_change_taken_as_resolved": "26%"}, "mean bond length": {"bar": "missed, with an error in a change of 2.7% among films, against a bar of 2% and 22% for predicting no change", "least_change_taken_as_resolved": "4%"}, "mean coordination number": {"bar": "missed, with an error in a change of 13% (15% among films), against a bar of 10% and 69% for predicting no change", "least_change_taken_as_resolved": "17%"}}}, "atoms_in_the_cell": {"Ba": 13, "N": 20, "O": 37, "Si": 26, "Sr": 2}, "density_g_per_cm3": 3.806, "youngs_modulus_gpa": 78.523, "mean_coordination": 5.22, "mean_bond_length_angstrom": 2.274, "formation_energy_ev_per_atom": -2.419, "static_dielectric_constant": 9.382, "refractive_index": 1.761, "tauc_gap_ev": 4.704, "bulk_modulus_gpa": 65.577, "shear_modulus_gpa": 30.191, "electronic_dielectric_constant": 3.024, "hse06_gap_between_levels_at_gamma_ev": 3.757, "failures": [], "structure_from_the_learned_potential": {"cubic_cell_side_angstrom": 11.611, "positions_angstrom": {"Ba": [[9.843, 1.809, 7.54], [0.196, 4.832, 10.347], [10.051, 1.468, 2.731], [3.265, 6.38, 5.842], [8.499, 5.955, 8.517], [7.14, 5.229, 0.566], [6.597, 3.67, 5.224], [2.442, 10.483, 6.679], [3.539, 8.441, 1.772], [11.479, 6.089, 3.029], [4.051, 10.687, 10.052], [8.571, 9.499, 9.336], [6.192, 11.27, 2.089]], "N": [[7.899, 2.09, 9.804], [0.766, 9.5, 11.286], [3.437, 1.591, 8.613], [0.171, 0.228, 0.097], [4.981, 11.224, 6.584], [0.82, 2.873, 1.008], [1.164, 10.688, 4.409], [6.134, 1.141, 4.42], [4.149, 4.082, 7.256], [5.533, 4.537, 2.718], [6.631, 11.293, 9.041], [2.197, 7.1, 11.197], [2.328, 10.853, 1.783], [6.931, 8.341, 6.988], [5.636, 0.971, 11.423], [5.943, 4.111, 9.531], [10.852, 7.236, 7.046], [7.683, 11.428, 6.415], [6.022, 1.972, 7.629], [6.054, 6.445, 4.86]], "O": [[1.407, 2.268, 10.163], [8.705, 1.985, 5.092], [10.559, 10.86, 9.376], [11.377, 6.93, 0.662], [1.803, 1.491, 3.32], [10.84, 4.504, 7.69], [11.37, 7.504, 9.773], [1.235, 6.23, 8.022], [1.423, 8.107, 3.34], [5.607, 9.339, 0.148], [7.422, 7.494, 10.673], [0.872, 1.677, 7.511], [3.765, 11.488, 4.059], [11.383, 9.961, 2.232], [1.527, 11.459, 9.363], [3.6, 4.939, 0.684], [10.827, 8.553, 4.514], [9.288, 9.378, 6.505], [5.421, 6.345, 8.024], [2.709, 3.828, 2.859], [3.799, 6.234, 3.145], [1.241, 8.994, 8.158], [8.331, 11.474, 3.584], [3.866, 1.89, 5.825], [4.074, 8.391, 7.04], [0.786, 5.327, 5.576], [4.934, 6.828, 11.221], [9.114, 4.458, 10.549], [6.152, 7.22, 2.185], [10.551, 2.327, 10.609], [8.628, 2.637, 0.865], [3.533, 5.193, 9.703], [7.969, 3.764, 7.614], [7.317, 9.091, 4.682], [0.214, 3.448, 3.563], [8.765, 7.039, 5.379], [5.461, 8.585, 9.308]], "Si": [[7.725, 0.702, 4.825], [0.437, 7.684, 8.278], [4.773, 0.578, 5.206], [5.409, 7.99, 7.781], [9.01, 2.882, 10.951], [0.828, 10.548, 1.086], [4.782, 4.918, 8.591], [7.15, 7.566, 5.352], [0.651, 7.777, 11.236], [0.452, 9.366, 3.664], [0.056, 5.647, 6.955], [6.717, 0.878, 10.219], [5.591, 6.201, 3.256], [3.916, 4.766, 2.316], [7.702, 9.758, 6.146], [6.94, 3.066, 8.649], [6.275, 0.232, 7.455], [4.314, 2.385, 7.401], [1.797, 1.404, 8.792], [1.352, 2.894, 2.563], [0.341, 1.876, 11.404], [3.474, 6.109, 11.06], [0.258, 10.822, 10.256], [5.936, 8.079, 10.83], [10.005, 8.076, 5.828], [2.237, 11.488, 3.359]], "Sr": [[4.01, 2.779, 10.887], [1.604, 2.959, 5.579]]}}, "structure_relaxed_by_dft": {"cubic_cell_side_angstrom": 11.584, "positions_angstrom": {"Ba": [[9.813, 1.766, 7.551], [0.184, 4.824, 10.317], [10.107, 1.273, 2.73], [3.268, 6.35, 5.852], [8.502, 5.951, 8.523], [7.015, 5.146, 0.526], [6.601, 3.634, 5.235], [2.408, 10.475, 6.613], [3.623, 8.49, 1.804], [0.012, 6.089, 3.035], [4.022, 10.633, 10.004], [8.572, 9.478, 9.353], [6.218, 11.306, 2.059]], "N": [[7.858, 2.083, 9.807], [0.719, 9.491, 11.236], [3.423, 1.554, 8.586], [0.177, 0.249, 0.09], [4.967, 11.178, 6.584], [0.912, 2.923, 0.932], [1.074, 10.839, 4.339], [6.133, 1.105, 4.417], [4.114, 4.056, 7.248], [5.441, 4.493, 2.766], [6.615, 11.252, 9.038], [2.216, 7.16, 11.176], [2.333, 10.846, 1.751], [6.923, 8.3, 6.98], [5.554, 0.996, 11.379], [5.9, 4.102, 9.53], [10.856, 7.196, 6.999], [7.665, 11.382, 6.42], [6.005, 1.96, 7.631], [6.043, 6.399, 4.881]], "O": [[1.362, 2.275, 10.073], [8.701, 1.951, 5.095], [10.51, 10.912, 9.329], [11.357, 6.911, 0.658], [2.014, 1.583, 3.222], [10.83, 4.475, 7.705], [11.34, 7.479, 9.733], [1.259, 6.209, 7.997], [1.5, 8.198, 3.415], [5.623, 9.326, 0.154], [7.423, 7.453, 10.651], [0.868, 1.618, 7.434], [3.756, 11.398, 4.061], [11.353, 9.936, 2.203], [1.52, 11.422, 9.327], [3.58, 4.961, 0.701], [10.82, 8.574, 4.503], [9.284, 9.34, 6.505], [5.37, 6.324, 7.999], [2.525, 4.05, 2.898], [3.804, 6.303, 3.152], [1.222, 8.993, 8.115], [8.326, 11.394, 3.603], [3.866, 1.863, 5.807], [4.061, 8.388, 7.022], [0.799, 5.262, 5.557], [4.929, 6.818, 11.198], [9.062, 4.433, 10.581], [6.201, 7.141, 2.186], [10.515, 2.33, 10.587], [8.618, 2.53, 0.9], [3.492, 5.182, 9.697], [7.945, 3.775, 7.623], [7.294, 9.054, 4.674], [0.131, 3.306, 3.526], [8.766, 7.01, 5.344], [5.467, 8.563, 9.289]], "Si": [[7.72, 0.669, 4.833], [0.448, 7.661, 8.24], [4.769, 0.542, 5.195], [5.399, 7.967, 7.761], [8.969, 2.846, 10.957], [0.828, 10.53, 1.057], [4.741, 4.897, 8.582], [7.147, 7.526, 5.339], [0.644, 7.772, 11.199], [0.455, 9.421, 3.664], [0.073, 5.603, 6.939], [6.655, 0.889, 10.187], [5.592, 6.161, 3.275], [3.848, 4.821, 2.346], [7.69, 9.717, 6.143], [6.913, 3.066, 8.652], [6.263, 0.217, 7.454], [4.299, 2.364, 7.389], [1.78, 1.383, 8.733], [1.339, 2.923, 2.524], [0.343, 1.893, 11.358], [3.456, 6.12, 11.043], [0.238, 10.817, 10.212], [5.945, 8.059, 10.808], [9.998, 8.051, 5.801], [2.252, 11.519, 3.31]], "Sr": [[3.896, 2.759, 10.882], [1.591, 2.908, 5.527]]}}, "run_times": ["melt and quench on the learned potential PET-MAD-S 1.6 (with VASP's single points, to correct its pressure), 6 runs (97 to 100 atoms): 5,127 to 6,934 s each on 4 vCPUs (AMD EPYC, Intel Xeon).", "r²SCAN+rVV10 relaxation in VASP, 6 runs (97 to 100 atoms): 915 to 1,745 s each on 16 vCPUs (AMD EPYC).", "r²SCAN response to a field in VASP, 4 runs (97 to 100 atoms): 1,067 to 2,643 s each on 16 vCPUs (AMD EPYC, Intel Xeon).", "r²SCAN+rVV10 force constants in VASP, 4 runs (97 to 100 atoms): 654 to 891 s each on 16 vCPUs (AMD EPYC).", "r²SCAN+rVV10 elastic constants in VASP, 6 runs (97 to 100 atoms): 788 to 1,415 s each on 16 vCPUs (AMD EPYC, Intel Xeon).", "HSE06 levels in VASP, 4 runs (97 to 100 atoms): 214 to 232 s each on 16 vCPUs (Intel Xeon).", "r²SCAN optical spectrum in VASP, 4 runs (97 to 100 atoms): 798 to 1,164 s each on 16 vCPUs (AMD EPYC)."]}